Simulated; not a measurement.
{"formula": "SmCuP2", "space_group": "I4/mmm", "property": "surface energy and work function", "of": {"face": "(1 0 5)", "terminations": ["P, with Cu at 0.68 Å beneath it as cut", "Cu, with P at 0.37 Å beneath it as cut"]}, "method": {"name": "r²SCAN on a slab", "program": "our DFT code", "known_error": "In our r²SCAN tests, work functions were 0.2 eV too low on average and up to 0.7 (37 faces of 16 crystals), and five elements' mean surface energies within 21% of measurement; compounds' are untested."}, "notes": ["The surface stress is rough: in our test on one face of a metal, it went from 0.8 to 1.9 N/m with the mesh and the thickness.", "The cut breaks 15.5 Sm–P (2.92 to 2.98 Å), 11.6 Sm–Cu (3.26 Å), 3.9 Cu–Cu (2.66 Å), 3.9 Cu–P (2.38 Å), 3.9 P–P (2.66 Å) and 3.9 Sm–Sm (3.77 Å) bonds per nm², for the two new faces together.", "The slab's two sides differ, so its energy and stress are their means, and any pair of numbers is in the order of the terminations.", "The slab is bare and stoichiometric. A learned potential (PET-OMat) chose its cut and starting positions, from which r²SCAN relaxed it, with its middle held. A reconstruction may have been missed, and no other thickness was tried.", "The remaining notes are on the crystal's structure and ground state.", "A real form can lie above another if it is made at high pressure or temperature. DFT can also misrank two forms, as r²SCAN puts rutile above anatase, and hcp Co above bcc.", "Sm is calculated as trivalent, with its 4f electrons held in the core, so their moment and levels are left out. Its PAW file is pslibrary's, regenerated with an added f projector that was set by agreement with VASP."], "caution": "Some of these results are doubtful; see the notes after them.", "structure": {"cell": {"a": 3.766, "c": 19.848}, "sites": [["Sm", "4e", 0, 0, 0.116], ["Cu", "4d", 0, 0.5, 0.25], ["P", "4c", 0, 0.5, 0], ["P", "4e", 0, 0, 0.3232]], "relaxed_in": "r²SCAN", "starting_structure": "a calculated one from the Materials Project", "slab": {"atoms": 32, "thickness_A": 10.9, "surface_cell": {"a": 3.77, "b": 13.81, "gamma": 97.8}}}, "values": {"mean_surface_energy_J_per_m2": 1.04, "work_function_eV": [4.42, 3.73], "mean_tensile_surface_stress_averaged_over_directions_N_per_m": 1.0, "outer_atoms_move_out_from_slab_middle_A": [{"P": -0.15}, {"Cu": -0.26}]}, "ground_state": {"method": "r²SCAN", "program": "our DFT code", "energy_above_hull_meV_per_atom": 37, "magnetic_order_without_4f_moments": "none"}, "notes_on_the_results": {"notes": ["Relaxed in a learned potential, the crystal itself gains a little by distorting, which may have lowered this surface energy by up to 0.05 J/m².", "Another cut of this face gives 1.0 J/m².", "The remaining notes are on the crystal's structure and ground state.", "The crystal lies 37 meV per atom above another structure of this formula, one built by analogy in space group Pnma."]}, "run_times": {"this_property": ["The learned potential PET-OMat, first guess at the structure, which DFT may not use (8 atoms): 10 s on 4 vCPUs (Intel Xeon).", "The learned potential PET-OMat, screening and relaxations of candidate slabs, 4 runs (at most 112 atoms): from 42 s (1 face) to 4.9 min (12 faces) on 16 vCPUs (AMD EPYC), summing to 8.3 min.", "Our DFT code, r²SCAN relaxation in a fixed cell, 5 runs (cell with vacuum): from 51 s (32 atoms, 50 k-points, 5 steps) to 1.9 min (64 atoms, 15 k-points, 5 steps) on 16 vCPUs (AMD EPYC), summing to 6.7 min.", "Our DFT code, r²SCAN single point, 8 runs: from 45 s (16 atoms, 768 k-points) to 2.5 min (64 atoms, 32 k-points, cell with vacuum) on 16 vCPUs, summing to 11 min.", "Our DFT code, r²SCAN single point, 2 runs (8 atoms): 78 s (1,440 k-points) and 81 s (1,620 k-points) on 4 vCPUs (AMD EPYC).", "Together these used 7.2 vCPU-hours.", "These runs were for 5 cuts of its faces together."]}}